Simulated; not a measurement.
{"formula": "ScCrC2", "space_group": "P6_3/mmc", "property": "phonon-limited electrical resistivity", "method": {"name": "An attempt at harmonic phonons and their coupling to each spin's electrons by linear response in PBEsol, without spin–orbit coupling", "program": "dft", "known_error": "It leaves out magnons and disorder of the spins, and in our tests it gave 0.24 to 0.79 times the measured resistivities of seven magnets that are ordered at 300 K, and Fe's current a polarisation of 21%, against 77% measured in a film (arXiv:2412.20531)."}, "notes": ["It's in PBEsol since the DFT code's linear response in r²SCAN doesn't take magnets.", "The remaining notes are on the crystal's structure and ground state.", "r²SCAN puts the magnetic metals Cr, Fe and Co too low in energy beside many of their compounds, so one that has been made can seem unstable, most of all where that element is among its competing phases.", "r²SCAN can give a metal moments that are too large, or that the real one lacks, and can choose the wrong order."], "values": {"resistivity_300K_microohm_cm": null}, "structure": {"cell": {"a": 3.266, "c": 9.005}, "sites": [["Sc", "2a", 0, 0, 0], ["Cr", "2c", "1/3", "2/3", 0.25], ["C", "4f", "1/3", "2/3", 0.6652]], "relaxed_in": "r²SCAN", "starting_structure": "a calculated one from the Materials Project"}, "ground_state": {"method": "r²SCAN", "program": "dft", "energy_above_hull_meV_per_atom": 1, "magnetic_order": "antiferromagnetic"}, "notes_on_the_results": {"notes": ["No value is given. PBEsol loses its moments, so the response would be of another state than the ground state's. Either state may be the real one."]}, "run_times": {"this_property": ["PBEsol single point, 2 runs (16 atoms): 21 s (528 k-points) and 29 s (60 k-points, spin-polarised) on 4 vCPUs (AMD EPYC).", "PBEsol single point (16 atoms, 528 k-points, spin-polarised): 15 s on 16 vCPUs (AMD EPYC).", "PBEsol relaxation (16 atoms, 240 k-points, spin-polarised, 7 steps): 16 s on 16 vCPUs (AMD EPYC).", "Together these used 12 vCPU-minutes."]}}